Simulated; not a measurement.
{"fragment": "NiCp(NO)", "formula": "NiC5H5NO", "covered_by": "Cl*, 4 in the cell, or 3.8 a nm²", "abbreviations": {"Cp": "cyclopentadienyl, C5H5"}, "face": "δ-Ni₂Si(100)", "about": "Part of a network of reactions for the thermal atomic layer deposition of Ni2Si on itself. The slab was cut from the crystal at rev-vdW-DF2's lattice (a = 5.016, b = 3.715, c = 7.040 Å), and is 6.9 Å thick, with its lowest 44% of atoms held and Ni outermost. In rev-vdW-DF2 it had the lowest surface energy, by only 1 to 3%, of 57 endings of 9 low-index faces that aren't polar, each in its smallest cell, at chemical potentials midway between those of the film's equilibria with its two neighbouring solids. In rev-vdW-DF2's tests of this slab with Cl, CO and an adatom, a finer k-mesh than the energies' moved an energy of adsorption by up to 0.007 eV (0.5%), a wider cell (where the site was the same) by 0.009 eV (0.7%), and more held layers by 0.07 eV (5.0%), where the percentages are of those energies' mean size. The film is taken to be this form of the crystal, though it may grow in another, or be amorphous.", "method": "Plane-wave PAW DFT in our DFT code. rev-vdW-DF2 made the structures and vibrations, from starts that learned potentials proposed, and r²SCAN+rVV10, optB88-vdW and RPBE are single points on those structures. optB88-vdW is close kin to rev-vdW-DF2, so their agreement shows little. RPBE has no dispersion, so it binds large fragments too weakly, to the slab and to each other. A star marks what is adsorbed. Energies are electronic, with no zero-point energy unless they say so. PET-MAD ran with D3 dispersion. The slab is Ni48Si24, with its lowest 32 atoms held, in a cell of 1.05 nm² by 25 Å, with a dipole correction. Its k-mesh is 2×2 shifted for structures and 3×3 for energies, which are extrapolated from a Gaussian smearing of 0.2 eV. Each energy had a search for lower electronic states. rev-vdW-DF2's also tested for a magnet, and the other methods have spin only where it found one. In a bond or a structure the slab's atoms are marked (s) and the layer's (l), and z is from the slab's highest atom under the layer alone. Atoms count as bonded within 1.22 times the sum of their covalent radii plus 0.1 Å, and hollows of different stacking aren't told apart. Wavenumbers are with the slab held still, so by the reduced mass the stretch of a bond to one of its atoms is too low, by up to about half where that atom is much the lighter. The layer is held still too, so the stretch of a heavy atom's bond to one of its light atoms can be several times too low. The layer's copies are spectators, and whatever the equation names is added to them. Every structure has that same count, which stay whole on the slab but are arranged anew, and its energy is taken against the layer alone, as its own search arranged it, which needn't be the lowest way. What is added can squeeze the spectators into the rest of a small cell, which can cost more than on a wide face at this coverage. Only a metal atom that is added, bare or in a complex, may bond to spectators, and not if one of its ligands is their like. Any other bond to one counts as another species, and so as another step. Whether such a layer would form, or last at a process's temperature, isn't tested here.", "the_layer_alone_in_rev-vdW-DF2": {"copies_by_their_bonds": {"Cl to 2 Ni": 4}}, "known_errors": ["Against 9 binding energies of H, O and small molecules on Ru, Rh and Ir, derived from measurements, the mean absolute error was 0.33 eV (29% of the mean size) in rev-vdW-DF2, 0.49 (43%) in r²SCAN+rVV10, 0.33 (29%) in optB88-vdW and 0.29 (25%) in RPBE. In rev-vdW-DF2, all of them were too strong. RPBE's error is mostly that of NH₃ and two alkanes, which it binds too weakly or not at all. In rev-vdW-DF2, 7 differences between them of over 0.2 eV (0.61 on average) were 25% off, and 100% had the right sign. So rev-vdW-DF2 missed our pass mark (0.2 eV and 25%, with differences under 50% off and 85% right in sign). Trends between faces are barely tested. No measured case had a halogen, a precursor or a large ligand, or was on Mo or a compound.", "In all 26 whole reactions that were checked against tabulated enthalpies (of metal halides, carbonyls and RuO₄), all four methods put the way from the gaseous precursor to the film too far uphill, by a mean 1.6 to 1.9 eV a molecule (47% to 57% of the mean size). Their spread doesn't show this error, and how it's shared among the steps is unknown.", "That check is of clean faces. Among spectators only two values were checked, water's binding among O on Ru and CO's barrier to burning among O on Rh (with 0.44 of a layer, against the measured 0.5), and the mean absolute error was 0.18 eV (20% of the mean size) in rev-vdW-DF2, 0.33 (37%) in r²SCAN+rVV10, 0.18 (21%) in optB88-vdW and 0.27 (30%) in RPBE. These are too few for a pass.", "A lower arrangement may exist. A fragment that is no step's reactant has seldom had such a start.", "Of 161 random states and tops on covered faces, a search twice as long from another seed found one lower by over 0.1 eV for 29 (18%), by 1.12 eV at most, and only a higher one for 25. It found one for 1 of the 2 that had none.", "In 14 random cases with no spin in the narrower cells, VASP's r²SCAN+rVV10 gave the saddles' heights over their two ends within 0.008 eV of this program's on average (1.0% of their mean size), and 0.04 eV at worst."], "search": "The learned potential PET-MAD relaxed 56 starts, and then 32 changes to the lowest. The starts brought the free molecule down onto the layer or into a hole in it, or took its poses from the clean face, so a lower form may lie behind a barrier. Another learned potential relaxed the lowest again. DFT relaxed 5 of the proposed structures.", "reaction": "NiCp(NO)(g) → NiCp(NO)*", "its_energy_eV": {"covered": {"rev-vdW-DF2": -2.55, "r²SCAN+rVV10": -3.0, "optB88-vdW": -2.58, "RPBE": -0.49, "range": "2.51 eV, 116% of their mean size (0.45 eV without RPBE)", "signs": "agree"}, "clean": {"rev-vdW-DF2": -2.93, "r²SCAN+rVV10": -3.27, "optB88-vdW": -2.87, "RPBE": -1.34}}, "rise_from_the_clean_face_eV": {"rev-vdW-DF2": 0.38, "r²SCAN+rVV10": 0.27, "optB88-vdW": 0.29, "RPBE": 0.85, "range": "0.58 eV, 130% of their mean size (0.11 eV without RPBE)", "signs": "agree"}, "entrance": "PET-MAD pressed the molecule through the layer onto the slab and lifted it off in several ways, and DFT relaxed only the highest point of the lowest one or two, with the height of its centre held and springs that keep its bonds from stretching far, which can raise it. A point whose layer then moved by over 0.8 Å is passed over, so the easiest way in may be lower. It lay 3.0 Å from the slab, and at -0.48 eV against the free molecule in rev-vdW-DF2. So no clear barrier over the gas was seen, but the potential may hide one further in. The layer moved by up to 0.3 Å in that relaxation, so a point further in may lie higher.", "in_rev-vdW-DF2": {"bonded": "Ni to 4 Ni and 2 Si; C to 1 Ni (×4); N to 1 Ni", "bonded_on_the_clean_face": "Ni to 3 Ni and 2 Si; C to 1 Ni (×4); N to 1 Ni", "bonds_to_the_slab_Å": {"Ni1–Si(s)": [2.31, 2.41], "Ni1–Ni(s)": [2.5, 2.53, 2.62, 2.75], "C2–Ni(s)": [2.15], "C4–Ni(s)": [2.25], "C8–Ni(s)": [2.15], "C10–Ni(s)": [2.15], "N12–Ni(s)": [1.83]}, "own_bonds_Å": {"C2–C4": 1.41, "Ni1–C6": 2.01, "C4–C6": 1.47, "C6–C8": 1.47, "C2–C10": 1.48, "C8–C10": 1.41, "Ni1–N12": 1.85, "N12–O13": 1.19}, "bader_charge_e": -0.38, "bader_charges_e": {"Ni1": 0.24, "C2": -0.12, "C4": -0.11, "C6": -0.13, "C8": -0.12, "C10": -0.12, "N12": -0.02, "O13": -0.37}, "work_function_eV": {"the_layer_alone": 5.83, "with_it": 5.04}, "wavenumbers_cm-1": "64 101 112 116 140 178 188 232 247 310 319 344 405 509 574 624 728 740 771 775 782 861 866 926 974 986 1039 1055 1226 1263 1307 1355 1398 1600 3031 3089 3094 3108 3118", "to_the_nearest_spectators_Å": ["H11–Cl(l) 2.61", "H3–Cl(l) 2.63", "O13–Cl(l) 3.34"], "structure_Å": "Ni1 0.00 0.00 0.44; C2 2.64 2.00 1.94; H3 3.68 2.19 2.20; C4 1.98 0.76 2.08; H5 2.45 -0.17 2.41; C6 0.53 0.98 2.11; H7 -0.08 0.42 2.83; C8 0.34 2.44 2.04; H9 -0.58 2.93 2.38; C10 1.60 3.06 1.93; H11 1.82 4.09 2.18; N12 -0.06 -1.65 1.28; O13 -0.07 -2.03 2.40; Ni(s) -0.59 -0.41 -1.96; Ni(s) 1.09 1.40 -1.49; Si(s) 1.77 -0.74 -0.84; Si(s) -1.07 1.83 -0.71; Ni(s) 0.08 -2.39 -0.39; Ni(s) -2.57 0.12 -0.51; Ni(s) 3.03 0.95 0.10; Ni(s) 0.52 3.34 0.10; Cl(l) 3.05 6.23 1.32; Cl(l) 5.75 3.54 1.30; Cl(l) -3.05 -3.35 1.69"}, "doubts": ["Some of these results are doubtful; see the notes after them."], "notes_on_the_results": {"doubts": ["NiCp(NO)* has a ring that lies on the surface, and holds its Ni by only one carbon, so it's well on the way to splitting.", "NiCp(NO)* on the clean face has a ring that lies on the slab, and holds its Ni by only one carbon, so it's well on the way to splitting."]}, "run_times": ["a search for a fragment's layers with the learned potential PET-MAD (86 atoms): 2,637 s on 16 vCPUs (AMD EPYC).", "anneals by molecular dynamics, and relaxations with a learned potential, and not DFT (76 atoms): 94 s on one shared H100.", "relaxations with a learned potential, and not DFT, 2 runs (76 to 89 atoms): 1 s each on one shared H100.", "rev-vdW-DF2 relaxation of a slab in our DFT code, 10 runs (76 to 89 atoms): 39 to 523 s each on 16 vCPUs (AMD EPYC, Intel Xeon).", "rev-vdW-DF2 single point on a slab in our DFT code, with a search for lower electronic states, 8 runs (76 to 89 atoms): 23 to 718 s each on 16 vCPUs (AMD EPYC, Intel Xeon).", "a search for a fragment's poses with the learned potential PET-MAD (85 atoms): 647 s on 16 vCPUs (AMD EPYC).", "a search for a fragment's poses among spectators with the learned potential PET-MAD (89 atoms): 814 s on 16 vCPUs (AMD EPYC).", "r²SCAN+rVV10 single point on a slab in our DFT code, with a search for lower electronic states, 4 runs (76 to 89 atoms): 198 to 515 s each on 16 vCPUs (Intel Xeon).", "optB88-vdW single point on a slab in our DFT code, with a search for lower electronic states, 4 runs (76 to 89 atoms): 45 to 61 s each on 16 vCPUs (AMD EPYC).", "RPBE single point on a slab in our DFT code, with a search for lower electronic states, 4 runs (76 to 89 atoms): 53 to 67 s each on 16 vCPUs (AMD EPYC, Intel Xeon).", "rev-vdW-DF2 force constants of an adsorbate by finite differences in our DFT code, 3 runs (89 atoms): 516 to 911 s each on 16 vCPUs (Intel Xeon).", "rev-vdW-DF2 relaxation with a molecule's height held in our DFT code, with the learned potential PET-MAD choosing the steps, 2 runs (89 atoms): 266 to 333 s each on 16 vCPUs (AMD EPYC)."]}